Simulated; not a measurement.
{"formula": "TiPd", "space_group": "Pmma", "property": "surface energy and work function", "of": {"face": "(0 0 1)", "termination": "Pd, with Ti at 0.61 Å beneath it as cut"}, "method": {"name": "r²SCAN on a slab", "program": "dft", "known_error": "In our r²SCAN tests on four faces of Fe and Ni, work functions were 0.25 to 1.0 eV too low, and Fe's mean surface energy matched measurement; other magnets' are untested."}, "notes": ["The slab was started in the crystal's magnetic order, and no other was tried at the face.", "The surface stress is rough: in our test on one face of a metal, it went from 0.8 to 1.9 N/m with the mesh and the thickness.", "The moments are sizes, for each element's outermost atoms, however deep those lie. Each is within a sphere whose radius is about 0.4 of its atom's shortest bond, so a change in that bond at the face changes the value by that alone.", "The cut breaks 31.3 Ti–Pd (2.77 Å) and 15.6 Pd–Pd (2.87 Å) bonds per nm², for the two new faces together.", "The slab is bare and stoichiometric. A learned potential (PET-OMat) chose its cut and starting positions, from which r²SCAN relaxed it. A reconstruction may have been missed, and no other thickness was tried.", "The remaining notes are on the crystal's structure and ground state.", "A real form can lie above another if it is made at high pressure or temperature. DFT can also misrank two forms, as r²SCAN puts rutile above anatase, and hcp Co above bcc."], "caution": "The crystal's structure or ground state is in some doubt; see the notes after the results.", "structure": {"cell": {"a": 4.505, "b": 2.838, "c": 4.86}, "sites": [["Ti", "2e", 0.25, 0, 0.193], ["Pd", "2f", 0.25, 0.5, 0.6823]], "relaxed_in": "r²SCAN", "starting_structure": "a calculated one from the Materials Project", "slab": {"atoms": 16, "thickness_A": 19.4, "surface_cell": {"a": 2.84, "b": 4.5, "gamma": 90.0}}}, "values": {"surface_energy_J_per_m2": 1.68, "work_function_eV": 4.42, "tensile_surface_stress_averaged_over_directions_N_per_m": 0.7, "outer_atoms_move_out_from_slab_middle_A": {"Pd": -0.1}, "moment_within_spheres_of_topmost_atoms_μB": {"Ti": 1.15}, "their_moment_within_spheres_in_the_crystal_μB": {"Ti": 0.7}}, "ground_state": {"method": "r²SCAN", "program": "dft", "energy_above_hull_meV_per_atom": 6, "magnetic_order": "antiferromagnetic", "kind_of_order_is_decided_in_this_method": false}, "notes_on_the_results": {"notes": ["Another cut of this face gives 1.81 J/m².", "The remaining notes are on the crystal's structure and ground state.", "The crystal's relaxation began in space group Pm-3m with 2 atoms in the primitive cell, and didn't keep that symmetry.", "The crystal lies 6 meV per atom above another structure of this formula, one built by analogy in space group P31m.", "The magnetic order is undecided, since the lowest states are too close to rank with confidence. DFT often gives a metal weak moments that the real one lacks, so this one's may not be real.", "Against the structure on which the magnetic orders were first compared, the lowest one's relaxation strains the crystal by up to 10.9% and shifts atoms by up to 0.30 Å."]}, "run_times": {"this_property": ["The learned potential PET-OMat, first guess at the structure, which DFT may not use (8 atoms): 9 s on 4 vCPUs (AMD EPYC).", "The learned potential PET-OMat, screening and relaxations of candidate slabs, 3 runs (at most 96 atoms): from 31 s (1 face) to 1.8 min (12 faces) on 16 vCPUs (AMD EPYC), summing to 3.1 min.", "r²SCAN relaxation in a fixed cell, 5 runs (spin-polarised, cell with vacuum): from 32 s (16 atoms, 104 k-points, 4 steps) to 2.3 min (32 atoms, 39 k-points, 4 steps) on 16 vCPUs (AMD EPYC), summing to 5.8 min.", "r²SCAN single point, 8 runs (spin-polarised): from 19 s (8 atoms, 2,000 k-points) to 2.2 min (32 atoms, 100 k-points, cell with vacuum) on 16 vCPUs, summing to 8.2 min.", "Together these used 4.6 vCPU-hours.", "These runs were for 5 cuts of its faces together."]}}